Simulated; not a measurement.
{"formula": "AgCrMo2O8", "space_group": "P-3m1", "property": "magnetic ordering temperature, exchange couplings and magnons", "method": {"name": "r²SCAN+U (U = 1 eV on Cr and 2.7 eV on Mo) fit to collinear orders' energies, with a classical Monte Carlo", "program": "The DFT code and UppASD 6.0.2", "known_error": "On oxides and fluorides with a U it was mostly too low, and came within a quarter of the measured ordering temperature for 7 of 9 in our first test but only 1 of 11 in a second, where it gave 0.1 to 2 times the measured one, and it was far too high for a ferromagnetic iodide."}, "notes": ["These values belong to the calculated collinear order, which may well not be the real one, and another order would have others.", "The couplings are from the energies of collinear orders, with the relaxed crystal held. 6 runs were made, in cells of up to 24 atoms. The k-meshes have 24 to 36 points.", "They are fitted to E = −Σ J e·e over pairs of unit vectors, so a positive J favours parallel spins. There are 3 couplings, out to 8.5 Å, which take in those of longer bonds. They have as many terms as there are energies, so nothing tests the fit.", "The model leaves out anisotropy, which can hold a collinear order against a small gain.", "The Curie–Weiss temperature is much rougher than an ordering temperature, and can have the wrong sign where couplings compete.", "A coupling's neighbours are the number of such pairs that an atom of its first site has, on average.", "With the same couplings, quantum spins S would have mean-field and Curie–Weiss temperatures (S + 1)/S times as large as these classical ones.", "With a U the couplings and magnons may still be too strong. Classical spins order too low, which can hide that in the temperature.", "The remaining notes are on the crystal's structure and ground state.", "In our tests on oxides, the gap in r²SCAN with a U missed measured ones by 0.5 eV on average, and was about as often too wide as too narrow.", "r²SCAN+U can choose the wrong magnetic order, or give one to a crystal that really has none."], "caution": "Some of these results are doubtful; see the notes after them.", "values": {"neel_temperature_K": null, "mean_field_temperature_K": null, "curie_weiss_temperature_K": -12, "model_keeps_the_order": false, "magnon_bandwidth_meV": null, "mean_spins_with_what_they_induce_μB": {"Cr": 3.0}, "chief_couplings": [{"pair": "Cr–Cr", "distance_Å": 5.66, "neighbours": 6, "spins": "67% opposed", "J_meV": -0.48}, {"pair": "Cr–Cr", "distance_Å": 6.34, "neighbours": 2, "spins": "parallel", "J_meV": -0.03}, {"pair": "Cr–Cr", "distance_Å": 8.49, "neighbours": 12, "spins": "67% opposed", "J_meV": -0.02}]}, "structure": {"cell": {"a": 5.656, "c": 6.336}, "sites": [["Ag", "1a", 0, 0, 0], ["Cr", "1b", 0, 0, 0.5], ["Mo", "2d", "1/3", "2/3", 0.2264], ["O", "2d", "1/3", "2/3", 0.9555], ["O", "6i", 0.1604, 0.8396, 0.3151]], "relaxed_in": "r²SCAN+U (U = 1 eV on Cr and 2.7 eV on Mo)", "starting_structure": "a calculated one from the Alexandria database"}, "ground_state": {"method": "r²SCAN+U", "program": "dft", "energy_above_hull_meV_per_atom": 27, "magnetic_order": "antiferromagnetic"}, "notes_on_the_results": {"notes": ["All of one atom's couplings add up to: Cr +0.97 meV. In such a sum each counts as positive where it favours this order. In the model, parallel spins lie 2.1 meV per spin above this order, with the structure held.", "Cooled in UppASD, the model ends in a spiral or canted state, 0.26 meV per spin below this order. That gain is 34.8% of the cooled state's energy. In that state the Cr–Cr pairs at 5.66 Å that are parallel in this order have a mean cosine of −0.50, and the Cr–Cr pairs at 5.66 Å that are opposed in this order have a mean cosine of −0.50.", "In a classical Monte Carlo (UppASD) the cooled state orders at 2.2 K, against 5.7 K in mean field. Since that state isn't the collinear order that was calculated, neither of its temperatures is given as a value. In one direction its order has next to no stiffness, since its layers or chains are hardly coupled or since couplings cancel, and a lone layer or chain of such spins never quite orders. So the Monte Carlo's figure is only an estimate: the temperature at which the order spreads across the finite sample that was simulated, or across one of its layers. Whether and where the real crystal orders would depend on its anisotropy and on quantum fluctuations, which are left out."]}, "run_times": {"this_property": ["r²SCAN+U single point, 4 runs (24 atoms, spin-polarised): from 14 s (36 k-points) to 24 s (24 k-points) on 4 vCPUs (AMD EPYC), summing to 79 s.", "r²SCAN+U single point, 2 runs (24 atoms, 36 k-points, spin-polarised): 13 to 14 s each on 16 vCPUs (AMD EPYC).", "UppASD, classical Heisenberg Monte Carlo temperature scan with the model's ground state (2 spins and 20 couplings per cell, supercells of some thousands of spins): 31 s on 16 vCPUs (AMD EPYC).", "Together these used 21 vCPU-minutes."]}}